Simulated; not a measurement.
{"formula": "NaIrF6", "space_group": "C2/m", "property": "Bader charges", "method": {"name": "r²SCAN, with Bader's analysis of the density", "program": "our DFT code", "known_error": "In our tests on over 100 crystals, our DFT code's and VASP's mean charges of an element differed by 0.01 e in the median, and by about 0.3 e at most, in perchlorates, where our DFT code's match a calculation with all the electrons."}, "notes": ["A Bader charge is not an oxidation state: in a salt it's usually smaller, and in an alloy it also counts how the atoms share the space.", "Our own script averages the atoms' charges, and gives any maximum of the density on a bond between two like atoms of a non-metal or metalloid to those atoms.", "The values leave out spin–orbit coupling.", "The remaining notes are on the crystal's structure and ground state.", "The magnetic orders were compared without spin–orbit coupling, which is strong on Ir, and can change which is lowest.", "r²SCAN can choose the wrong magnetic order, or give one to a crystal that really has none."], "caution": "The crystal's structure or ground state is in some doubt; see the notes after the results.", "structure": {"cell": {"a": 9.503, "b": 5.935, "c": 5.499, "beta": 124.37}, "sites": [["Na", "2a", 0, 0, 0], ["Ir", "2d", 0, 0.5, 0.5], ["F", "4i", 0.2733, 0, 0.4031], ["F", "8j", 0.0602, 0.2725, 0.7802]], "relaxed_in": "r²SCAN", "starting_structure": "a calculated one from the Alexandria database"}, "values": {"mean_charges_e": {"Na": 0.92, "Ir": 2.55, "F": -0.58}, "mean_basin_volumes_Å3": {"Na": 8.3, "Ir": 11.0, "F": 16.4}}, "ground_state": {"method": "r²SCAN", "program": "our DFT code", "energy_above_hull_meV_per_atom": 5, "magnetic_order": "antiferromagnetic", "kind_of_order_is_decided_in_this_method": false}, "notes_on_the_results": {"notes": ["The basins leave out 8% of the cell, where the density is under 0.001 electrons per bohr³.", "The remaining notes are on the crystal's structure and ground state.", "The crystal's relaxation began in space group Fm-3m with 8 atoms in the primitive cell, and didn't keep that symmetry.", "The crystal lies 5 meV per atom above another structure of this formula, one built by analogy with a form of LiIrF₆, in space group R-3.", "The magnetic order is undecided, since the lowest states are too close to rank with confidence.", "The gap depends on the order: in r²SCAN and on the same k-points, another state, with a net moment of 2.0 μB per formula unit, has a gap that is 0.10 eV narrower.", "The ground state's band edges weren't searched for again with spin–orbit coupling, so its gap with that may be too wide.", "Without a U, the gap in r²SCAN of a compound with moments on an open d shell can be several times too narrow.", "By the formula's charges, its Ir has four 5d electrons, and in an octahedron spin–orbit coupling usually leaves such an ion with no moment (J = 0). So the real crystal may well have no moments on Ir, and no order of them. In our tests K₂OsBr₆ and Ba₂YIrO₆ kept their moments even with the coupling, though both are really non-magnetic (Warzanowski et al., doi:10.1103/PhysRevB.108.125120, 2023; and Hammerath et al., arXiv:1707.06027, 2017)."]}, "run_times": {"this_property": ["Our DFT code, r²SCAN single point with Bader charges (32 atoms, 80 k-points, spin-polarised): 37 s on 16 vCPUs (AMD EPYC)."]}}